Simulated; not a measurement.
{"formula": "TiNb4Rh5", "space_group": "P4/mmm", "property": "plasma frequency and Fermi velocity", "method": {"name": "r²SCAN", "program": "The DFT code and BoltzTraP2 26.3.1", "known_error": "In our tests on 28 metals, its plasma frequencies missed the measured ones by 13% in the median and were mostly too high, most of all in the magnets Fe and FeSn, at 1.7 and 2.6 times the measured."}, "notes": ["BoltzTraP2 interpolated the bands from 867 irreducible k-points. The sums over the Fermi surface are at 300 K, without spin–orbit coupling. The plasma frequency is Drude's, unscreened. All electrons are taken to have one mean free path λ, which isn't calculated. Correlations that make electrons heavier are left out."], "structure": {"cell": {"a": 2.873, "c": 18.718}, "sites": [["Ti", "1a", 0, 0, 0], ["Nb", "2g", 0, 0, 0.1938], ["Nb", "2g", 0, 0, 0.3978], ["Rh", "1d", 0.5, 0.5, 0.5], ["Rh", "2h", 0.5, 0.5, 0.087], ["Rh", "2h", 0.5, 0.5, 0.2961]], "relaxed_in": "r²SCAN", "starting_structure": "a calculated one from the Alexandria database"}, "values": {"plasma_frequency_eV": 5.91, "rms_fermi_velocity_1e5_m_per_s": 5.4, "resistivity_times_mean_free_path_1e-16_ohm_m2": 8.08, "lowest_plasma_frequency_eV": 5.18, "highest_plasma_frequency_eV": 6.24, "resistivity_times_mean_free_path_along_best_axis_1e-16_ohm_m2": 7.27, "resistivity_times_mean_free_path_along_worst_axis_1e-16_ohm_m2": 10.4}, "ground_state": {"method": "r²SCAN", "program": "dft", "energy_above_hull_meV_per_atom": 23, "magnetic_order": "none"}, "notes_on_the_results": {"notes": ["The plasma frequency is 6.24 eV in the ab plane and 5.18 along c, with a root mean square of 5.91. On their own k-mesh, these sums have 0.71 states per eV and atom at the Fermi level.", "The resistivity times λ is 7.27 × 10⁻¹⁶ Ω m² in the ab plane and 10.4 along c, with a harmonic mean of 8.08."]}, "run_times": {"this_property": ["r²SCAN single point with band energies (10 atoms, 392 k-points, bands at 70 k-points): 27 s on 4 vCPUs (AMD EPYC).", "r²SCAN single point with band energies, 6 runs (10 atoms, 392 k-points): from 12 s (bands at 161 k-points) to 26 s (bands at 867 k-points) on 16 vCPUs (AMD EPYC), summing to 1.8 min.", "BoltzTraP2, band interpolation and Boltzmann transport, 4 runs (10 atoms, 15 bands): from 9 s (161 irreducible k-points) to 18 s (867 irreducible k-points) on 4 vCPUs (AMD EPYC), summing to 50 s.", "Together these used 33 vCPU-minutes."]}}